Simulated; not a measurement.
{"material": "I4/mmm Pt₂Si(112) on P6/mmm HfB₂(0001)", "family": "joints between two conductors", "design": {"substrate": "HfB2", "film": "Pt2Si", "fit": 1}, "method": "One abrupt interface between two stoichiometric slabs in vacuum, at 0 K, with the film strained to the substrate. Indices are on the axes of each space group's standard setting. Each crystal was relaxed beforehand in r²SCAN+rVV10 in VASP. The learned potential PET-MAD ranked its faces and endings, and with D3 chose the arrangement, and but for magnetic metals and some other magnets set the film's thinning and inner displacements and each slab's far face, which DFT holds as they are. r²SCAN+rVV10 in our DFT code (PAW, 480 eV, dipole correction) relaxed up to 6 Å on each side of the interface, and the same atoms of each slab alone, for up to three pairs of endings. The values are those of the pair with the highest work of separation less the cost of its two cuts, which is the potential's less what the bare slabs gain in DFT.", "check_against_measurements": {"summary": "The works were compared with published values for 30 pairs. The 6 pairs of solid elements, whose values rest on estimated surface energies, were 0.27 J/m² off (root mean square), but the 24 of a metal on a carbide, nitride or boride, mostly measured as liquid drops and then raised by 28% (the median by which the solid metals' calculated surface energies exceed their liquids' measured surface tensions), were 1.3 J/m² too high on average, and their differences hardly beat predicting none (1.15 against 1.26 J/m²). The work functions of 41 faces, nearly all of elements, were 0.31 eV off, and 0.11 eV too low on average. Works between other compounds, and the distance, are unchecked. About a fifth of the library was added after this comparison: most of its magnets, ordered alloys and semimetals, every crystal of over 24 atoms, and those with Pr, Nd or a noble gas.", "properties": {"work of separation": {"bar": "missed, with an error in a change of 1.18 J/m², against a bar of 0.45 and 1.44 for predicting no change", "least_change_taken_as_resolved": "1.45 J/m²"}, "contact potential": {"bar": "missed, with an error in a change of 0.41 eV, against a bar of 0.30 and 0.82 for predicting no change", "least_change_taken_as_resolved": "0.45 eV"}}}, "warnings": ["Nothing tests how far the two crystals would react in time, or whether this interface could be grown. Other faces, endings or oxygen contents can give very different values."], "substrate": {"formula": "HfB2", "space_group": "P6/mmm", "lattice_lengths_A": [3.133, 3.133, 3.475], "face": "(0001)", "cells_in_the_ending": 1, "outer_planes_before_relaxing": "Hf, B₂ at 1.7 Å", "on_the_relaxed_bare_face": "each element's outermost atom lies at a depth of 0.0 Å for Hf and 1.7 Å for B", "bare_work_function_eV": 4.84}, "film": {"formula": "Pt2Si", "space_group": "I4/mmm", "lattice_lengths_A": [3.938, 3.938, 5.954], "face": "(112)", "cells_in_the_ending": 1, "outer_planes_before_relaxing": "Pt₂Si, Pt₂Si at 2.0 Å", "on_the_relaxed_bare_face": "each element's outermost atom lies at a depth of 0.0 Å for Si and 0.1 Å for Pt", "note": "The lattice lengths are the unstrained crystal's, and the bare levels the strained film's.", "bare_work_function_eV": 5.32}, "fit": "3 cells of Pt₂Si(112) on 8 of HfB₂(0001), with [1-10] along [1-100], in 68.0 Å² and 150 atoms; the film is strained by +2.5% and −2.6% in the plane and −0.1% along its normal", "values": {"work_of_separation_J_per_m2": 4.68, "shortest_distance_across_A": 2.65, "contact_potential_eV": 0.48}, "standard_errors": {}, "definitions": {"work_of_separation_J_per_m2": "The energy to part the interface into two relaxed slabs, with the film still strained.", "shortest_distance_across_A": "The shortest distance between an atom of the substrate and one of the film.", "contact_potential_eV": "The film's work function less the substrate's, on the bare faces that join."}, "search": ["the learned potential PET-MAD, with D3's dispersion, relaxed 32 placings of 2 pairs of endings, and has a work of separation of 5.22 J/m² for this one", "HfB₂ ends, before relaxing and in one cell of its face, in Hf, B₂ at 1.7 Å", "Pt₂Si ends, before relaxing and in one cell of its face, in Pt₂Si, Pt₂Si at 2.0 Å"], "other_endings": [], "bonding": "shortest distance across 2.65 Å (Si–Hf, the film's atom first); contacts within 1.17 times their covalent radii and 0.7 Å of both atoms' shortest: Si–Hf 7.4 per nm² at 2.65–3.04 Å, Pt–Hf 26.5 per nm² at 2.69–3.32 Å", "structure": {"cell_A": [[0.0, 5.426, 0.0], [-12.531, 0.0, 0.0], [0.0, 0.0, 38.4]], "symbols": "B B Hf B B Hf B B Hf B B Hf B B Hf B B Hf B B Hf B B Hf B B Hf B B Hf B B Hf B B Hf B B Hf B B Hf B B Hf B B Hf B B Hf B B Hf B B Hf B B Hf B B Hf B B Hf B B Hf B B Hf B B Hf B B Hf B B Hf B B Hf B B Hf B B Hf B B Hf B B Hf Pt Pt Si Pt Pt Si Pt Pt Si Pt Pt Si Pt Pt Si Pt Pt Si Pt Pt Si Pt Pt Si Pt Pt Si Pt Pt Si Pt Pt Si Pt Pt Si Pt Pt Si Pt Pt Si Pt Pt Si Pt Pt Si Pt Pt Si Pt Pt Si", "substrate_atoms": 96, "positions_from_the_learned_potential_A": [[-9.39, 1.81, 6.99], [-7.83, 0.9, 6.99], [-9.4, 5.42, 8.6], [-9.4, 1.81, 10.34], [-7.83, 0.9, 10.34], [-9.4, -0.0, 12.07], [-9.4, 1.81, 13.8], [-7.83, 0.9, 13.8], [-9.41, 0.0, 15.55], [-9.4, 1.79, 17.29], [-7.84, 0.9, 17.26], [-9.38, 0.0, 19.1], [-10.96, 4.52, 6.99], [-9.4, 3.61, 6.99], [-10.97, 2.71, 8.6], [-10.96, 4.52, 10.34], [-9.4, 3.62, 10.34], [-10.96, 2.71, 12.07], [-10.96, 4.52, 13.8], [-9.4, 3.62, 13.8], [-10.96, 2.72, 15.56], [-10.96, 4.54, 17.31], [-9.4, 3.64, 17.29], [-10.97, 2.72, 18.93], [-6.26, 1.81, 6.99], [-4.7, 0.9, 6.99], [-6.27, 5.42, 8.6], [-6.27, 1.81, 10.34], [-4.7, 0.9, 10.34], [-6.27, -0.0, 12.07], [-6.27, 1.81, 13.8], [-4.7, 0.9, 13.8], [-6.27, 0.0, 15.52], [-6.26, 1.81, 17.21], [-4.7, 0.91, 17.21], [-6.24, 0.0, 18.89], [-7.83, 4.52, 6.99], [-6.26, 3.61, 6.99], [-7.83, 2.71, 8.6], [-7.83, 4.52, 10.34], [-6.26, 3.62, 10.34], [-7.83, 2.71, 12.07], [-7.83, 4.52, 13.8], [-6.27, 3.62, 13.8], [-7.84, 2.71, 15.53], [-7.84, 4.53, 17.26], [-6.26, 3.62, 17.21], [-7.77, 2.72, 18.85], [-3.13, 1.81, 6.99], [-1.56, 0.9, 6.99], [-3.13, 5.42, 8.6], [-3.13, 1.81, 10.34], [-1.57, 0.9, 10.34], [-3.13, -0.0, 12.07], [-3.13, 1.81, 13.8], [-1.57, 0.9, 13.8], [-3.12, 0.0, 15.52], [-3.14, 1.81, 17.21], [-1.56, 0.9, 17.25], [-3.15, 0.0, 18.89], [-4.7, 4.52, 6.99], [-3.13, 3.61, 6.99], [-4.7, 2.71, 8.6], [-4.7, 4.52, 10.34], [-3.13, 3.62, 10.34], [-4.7, 2.71, 12.07], [-4.7, 4.52, 13.8], [-3.13, 3.62, 13.8], [-4.7, 2.71, 15.51], [-4.7, 4.52, 17.21], [-3.14, 3.62, 17.21], [-4.69, 2.72, 18.92], [-12.53, 1.81, 6.99], [-10.96, 0.9, 6.99], [-0.0, 5.42, 8.6], [-12.53, 1.81, 10.34], [-10.96, 0.9, 10.34], [0.0, 0.0, 12.07], [-0.0, 1.81, 13.8], [-10.96, 0.9, 13.8], [-12.52, 0.0, 15.55], [-12.53, 1.79, 17.28], [-10.96, 0.89, 17.31], [-0.01, 0.0, 19.09], [-1.56, 4.52, 6.99], [-12.53, 3.61, 6.99], [-1.57, 2.71, 8.6], [-1.57, 4.52, 10.34], [-12.53, 3.62, 10.34], [-1.57, 2.71, 12.07], [-1.57, 4.52, 13.8], [-0.0, 3.62, 13.8], [-1.55, 2.72, 15.53], [-1.56, 4.54, 17.25], [-12.53, 3.64, 17.28], [-1.62, 2.72, 18.84], [-5.06, 4.1, 31.3], [-5.06, 1.34, 31.3], [-7.15, 0.01, 31.41], [-7.1, 1.37, 29.35], [-7.1, 4.06, 29.35], [-5.0, 2.72, 29.38], [-4.9, 4.08, 27.35], [-4.91, 1.35, 27.35], [-6.99, 0.0, 27.35], [-6.91, 1.36, 25.33], [-6.91, 4.07, 25.33], [-4.8, 2.72, 25.38], [-4.75, 4.1, 23.42], [-4.75, 1.33, 23.42], [-6.85, 0.01, 23.24], [-6.72, 1.38, 21.19], [-6.72, 4.06, 21.19], [-4.68, 2.72, 21.56], [-9.24, 4.1, 31.3], [-9.24, 1.34, 31.3], [-11.33, 0.01, 31.41], [-11.28, 1.37, 29.35], [-11.28, 4.06, 29.35], [-9.18, 2.72, 29.38], [-9.08, 4.08, 27.35], [-9.08, 1.35, 27.35], [-11.17, 0.0, 27.35], [-11.08, 1.37, 25.35], [-11.08, 4.06, 25.35], [-8.98, 2.72, 25.31], [-8.9, 4.08, 23.29], [-8.9, 1.36, 23.29], [-11.0, 0.01, 23.37], [-10.95, 1.33, 21.3], [-10.96, 4.12, 21.3], [-8.95, 2.72, 21.25], [-0.89, 4.1, 31.3], [-0.89, 1.34, 31.3], [-2.97, 0.01, 31.41], [-2.92, 1.37, 29.35], [-2.92, 4.06, 29.35], [-0.82, 2.72, 29.38], [-0.73, 4.08, 27.35], [-0.73, 1.35, 27.35], [-2.81, 0.0, 27.35], [-2.69, 1.36, 25.32], [-2.69, 4.07, 25.32], [-0.63, 2.72, 25.31], [-0.56, 4.08, 23.28], [-0.56, 1.36, 23.28], [-2.63, 0.01, 23.25], [-2.63, 1.38, 21.18], [-2.63, 4.06, 21.19], [-0.43, 2.72, 21.24]], "relaxed_positions_A": [[-9.39, 1.81, 6.99], [-7.83, 0.9, 6.99], [-9.4, 5.42, 8.6], [-9.4, 1.81, 10.34], [-7.83, 0.9, 10.34], [-9.4, 0.0, 12.07], [-9.4, 1.81, 13.8], [-7.83, 0.9, 13.8], [-9.41, 0.0, 15.55], [-9.4, 1.8, 17.31], [-7.84, 0.9, 17.28], [-9.4, -0.0, 19.12], [-10.96, 4.52, 6.99], [-9.4, 3.61, 6.99], [-10.97, 2.71, 8.6], [-10.96, 4.52, 10.34], [-9.4, 3.62, 10.34], [-10.96, 2.71, 12.07], [-10.96, 4.52, 13.8], [-9.4, 3.62, 13.8], [-10.96, 2.71, 15.55], [-10.97, 4.53, 17.33], [-9.4, 3.63, 17.31], [-10.97, 2.71, 18.97], [-6.26, 1.81, 6.99], [-4.7, 0.9, 6.99], [-6.27, 5.42, 8.6], [-6.27, 1.81, 10.34], [-4.7, 0.9, 10.34], [-6.27, 0.0, 12.07], [-6.27, 1.81, 13.8], [-4.7, 0.9, 13.8], [-6.27, 0.0, 15.52], [-6.26, 1.81, 17.24], [-4.7, 0.91, 17.25], [-6.27, 0.0, 18.93], [-7.83, 4.52, 6.99], [-6.26, 3.61, 6.99], [-7.83, 2.71, 8.6], [-7.83, 4.52, 10.34], [-6.26, 3.62, 10.34], [-7.83, 2.71, 12.07], [-7.83, 4.52, 13.8], [-6.27, 3.62, 13.8], [-7.84, 2.71, 15.53], [-7.84, 4.53, 17.28], [-6.26, 3.62, 17.24], [-7.78, 2.71, 18.89], [-3.13, 1.81, 6.99], [-1.56, 0.9, 6.99], [-3.13, 5.42, 8.6], [-3.13, 1.81, 10.34], [-1.57, 0.9, 10.34], [-3.13, 0.0, 12.07], [-3.13, 1.81, 13.8], [-1.57, 0.9, 13.8], [-3.13, 0.0, 15.52], [-3.14, 1.81, 17.24], [-1.56, 0.9, 17.27], [-3.13, 0.0, 18.92], [-4.7, 4.52, 6.99], [-3.13, 3.61, 6.99], [-4.7, 2.71, 8.6], [-4.7, 4.52, 10.34], [-3.13, 3.62, 10.34], [-4.7, 2.71, 12.07], [-4.7, 4.52, 13.8], [-3.13, 3.62, 13.8], [-4.7, 2.71, 15.52], [-4.7, 4.52, 17.25], [-3.14, 3.62, 17.24], [-4.69, 2.71, 18.95], [-12.53, 1.81, 6.99], [-10.96, 0.9, 6.99], [-0.0, 5.42, 8.6], [-12.53, 1.81, 10.34], [-10.96, 0.9, 10.34], [0.0, 0.0, 12.07], [0.0, 1.81, 13.8], [-10.96, 0.9, 13.8], [-12.52, 0.0, 15.55], [-12.53, 1.8, 17.3], [-10.97, 0.89, 17.33], [-0.01, -0.0, 19.11], [-1.56, 4.52, 6.99], [-12.53, 3.61, 6.99], [-1.57, 2.71, 8.6], [-1.57, 4.52, 10.34], [-12.53, 3.62, 10.34], [-1.57, 2.71, 12.07], [-1.57, 4.52, 13.8], [0.0, 3.62, 13.8], [-1.56, 2.71, 15.53], [-1.56, 4.53, 17.27], [-12.53, 3.63, 17.3], [-1.62, 2.71, 18.88], [-5.05, 4.1, 31.33], [-5.05, 1.34, 31.33], [-7.13, 0.01, 31.44], [-7.08, 1.37, 29.39], [-7.08, 4.06, 29.39], [-4.99, 2.72, 29.42], [-4.89, 4.08, 27.38], [-4.89, 1.35, 27.38], [-6.98, 0.0, 27.39], [-6.91, 1.36, 25.37], [-6.91, 4.07, 25.37], [-4.81, 2.72, 25.42], [-4.75, 4.11, 23.47], [-4.75, 1.32, 23.47], [-6.86, 0.0, 23.28], [-6.67, 1.37, 21.21], [-6.67, 4.06, 21.22], [-4.67, 2.72, 21.61], [-9.23, 4.1, 31.33], [-9.22, 1.34, 31.33], [-11.31, 0.01, 31.44], [-11.26, 1.37, 29.39], [-11.26, 4.06, 29.39], [-9.16, 2.72, 29.42], [-9.07, 4.08, 27.38], [-9.07, 1.35, 27.38], [-11.15, 0.0, 27.39], [-11.08, 1.38, 25.39], [-11.08, 4.06, 25.39], [-8.98, 2.72, 25.35], [-8.89, 4.07, 23.33], [-8.89, 1.36, 23.33], [-11.0, 0.0, 23.42], [-10.96, 1.31, 21.35], [-10.96, 4.12, 21.35], [-8.97, 2.72, 21.26], [-0.87, 4.1, 31.33], [-0.87, 1.34, 31.33], [-2.96, 0.01, 31.44], [-2.91, 1.37, 29.39], [-2.91, 4.06, 29.39], [-0.81, 2.72, 29.42], [-0.71, 4.08, 27.38], [-0.71, 1.35, 27.38], [-2.8, 0.0, 27.39], [-2.7, 1.36, 25.37], [-2.7, 4.07, 25.37], [-0.64, 2.72, 25.35], [-0.58, 4.07, 23.33], [-0.58, 1.36, 23.33], [-2.62, 0.0, 23.3], [-2.67, 1.37, 21.21], [-2.67, 4.06, 21.21], [-0.42, 2.72, 21.25]], "largest_force_eV_per_A": 0.026}, "run_times": ["structure search with the learned potential PET-MAD and D3 (150 atoms): 223 s on 16 vCPUs (AMD EPYC).", "r²SCAN+rVV10 relaxation of a slab in our DFT code, 3 runs (54 to 150 atoms): 102 to 590 s each on 16 vCPUs (AMD EPYC).", "r²SCAN+rVV10 single point of a slab in our DFT code, 3 runs (54 to 150 atoms): 70 to 603 s each on 16 vCPUs (AMD EPYC)."]}